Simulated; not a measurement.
{"formula": "Cs2CuCmBr6", "space_group": "Fm-3m", "property": "band gap", "method": {"name": "HSE06, without phonons or spin–orbit coupling, but for the values that name the coupling", "program": "dft", "known_error": "We have no test on such magnets, and in our tests on four magnetic dioxides of actinides HSE06 missed the measured gap by 0.3 eV on average."}, "notes": ["Whether the gap is direct is judged in the zone of the magnetic cell, which is twice as large as the crystal's primitive cell and folds its bands.", "That is with the moments along c, and is only an estimate, since a magnet's band edges may be other states in the two methods.", "The remaining notes are on the crystal's structure and ground state.", "Nearly all the compounds of Cm from which the hull is built are copies of like elements' compounds, so a missing competing phase is likelier than usual.", "r²SCAN binds monovalent Cu in halides too weakly against divalent Cu and the metal, by 0.3 to 0.5 eV for each Cu atom in our tests against measurement. So it makes the real CuCl, CuBr and CuI unstable, and halides with less Cu too stable.", "r²SCAN+rVV10 can choose the wrong magnetic order, or give one to a crystal that really has none."], "values": {"band_gap_eV": 3.69, "gap_type": "indirect", "least_direct_gap_eV": 4.05, "band_gap_with_spin_orbit_eV": 3.51}, "structure": {"cell": {"a": 10.969}, "sites": [["Cs", "8c", 0.25, 0.25, 0.25], ["Cu", "4a", 0, 0, 0], ["Cm", "4b", 0.5, 0.5, 0.5], ["Br", "24e", 0.2416, 0, 0]], "relaxed_in": "r²SCAN+rVV10", "starting_structure": "a guess, made by putting other elements into another crystal's structure, with its cell estimated from like compounds, by learned potentials and a fit to DFT's volumes"}, "ground_state": {"method": "r²SCAN+rVV10", "program": "dft", "energy_above_hull_meV_per_atom": 29, "band_gap_eV": 1.8, "band_gap_with_spin_orbit_eV": 1.62, "magnetic_order": "antiferromagnetic"}, "notes_on_the_results": {"notes": ["The gap with spin–orbit coupling is HSE06's, less the 0.18 eV that the coupling takes from the gap in r²SCAN+rVV10 on this structure.", "The remaining notes are on the crystal's structure and ground state.", "The spins lie 7.8 Å or more apart and hardly couple, so they would be paramagnetic at all but the lowest temperatures."]}, "run_times": {"this_property": ["HSE06 single point with band energies (20 atoms, 18 k-points, bands at 4 k-points, spin-polarised): 4.2 min on 32 vCPUs (Intel Xeon)."]}}